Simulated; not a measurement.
{"formula": "RbCaFe4As4", "space_group": "P4/mmm", "property": "a calculation that gave no result", "of": {"calculation": "a search for hops corrected by DFT", "settings": {"ion": "As", "by": "interstitial", "directions": 3}}, "method": {"name": "a search for hops corrected by DFT, for the crystal as relaxed in r²SCAN", "program": "UPET 0.3.1, and the DFT code"}, "notes": ["The remaining notes are on the crystal's structure and ground state.", "r²SCAN puts the magnetic metals Cr, Fe and Co too low in energy beside many of their compounds, so one that has been made can seem unstable, most of all where that element is among its competing phases.", "In square sheets of Fe in tetrahedra, r²SCAN gives moments that are too large, and often a gap. Real crystals with such sheets are mostly metals, with smaller moments or, as in FeSe and LiFeAs, no magnetic order.", "r²SCAN can give a metal moments that are too large, or that the real one lacks, and can choose the wrong order."], "caution": "The crystal's structure or ground state is in some doubt; see the notes after the results.", "structure": {"cell": {"a": 3.911, "c": 13.468}, "sites": [["Rb", "1a", 0, 0, 0], ["Ca", "1d", 0.5, 0.5, 0.5], ["Fe", "4i", 0, 0.5, 0.272], ["As", "2g", 0, 0, 0.3804], ["As", "2h", 0.5, 0.5, 0.1669]], "relaxed_in": "r²SCAN", "starting_structure": "a calculated one from the Materials Project"}, "ground_state": {"method": "r²SCAN", "program": "dft", "energy_above_hull_meV_per_atom": 25, "magnetic_order": "antiferromagnetic"}, "notes_on_the_results": {"notes": ["No barrier is given for interstitial As in all three directions, since DFT didn't settle the saddle in 10 steps from the learned potential's structure. The search ran in the learned potential PET-OMat, in a supercell of 80 atoms that repeats every 11.1 Å, with the crystal's lattice held. The interstitial is neutral, since the crystal is a metal. As the potential relaxes it, without DFT, the interstitial can rest in several forms. Form A is at (0.00, 0.00, 0.17), with 4 Fe at 2.45 Å, 5 As at 2.87 to 2.91 Å and 1 Rb at 3.17 Å. Form B, which is 1.00 eV higher, is a pair of As atoms 2.43 Å apart that share one As2 site. Form C, which is 1.14 eV higher, is at (0.50, 0.50, 0.38), with 4 Fe at 2.39 Å, 1 Ca at 2.68 Å and 5 As at 2.75 to 2.89 Å (1 atom of Ca has moved 1.0 Å). Form D, which is 1.37 eV higher, is at (0.50, 0.50, 0.00), with 2 As at 2.57 Å and 4 Rb at 3.11 to 3.15 Å. Form E, which is 1.48 eV higher, is a pair of As atoms 2.42 Å apart that share one As1 site. Form F is 1.81 eV higher. Energies are counted from the interstitial's lowest form, and the potential's values, with the same correction for the cell's size, are in brackets. Those values, all of the potential's other figures below and the lengths of the hops come from structures that the potential relaxed and DFT didn't. The interstitial's hops calculated in r²SCAN are one from form B to form D, in which 2 atoms move, but not in step, by 2.25 and 1.23 Å, with its saddle at 1.75 eV (1.67); one from form A to form E, in which 3 atoms move together, by 2.80, 1.62 and 0.82 Å, at 1.79 eV (1.84); one from form A to form E, in which 2 atoms move together, by 1.97 and 1.60 Å, at 2.08 eV (1.84). DFT's steps broke off before they had settled the saddle at 2.08 eV and the saddle at 1.79 eV, so each of those energies is only the last step's, and is no result. The potential's own energies, on structures that it relaxed and DFT didn't, give 1.84 eV. Taken as they stand, DFT's give a path in all three directions at 2.08 eV, which includes −0.11 eV for the cell's size, from structures that the potential relaxed and DFT didn't. That figure comes from a run that broke down, so it is no result. The path also needs 1 other kind of hop, with a lower saddle, which only the potential calculated. In the supercell the potential has 1.13 eV for the saddle that limits its own easiest path, and on the same structures, with no atom moved, a second potential, MACE-MPA-0, has 0.98 eV.", "The remaining notes are on the crystal's structure and ground state.", "In its magnetic order, a distortion strains the crystal by up to 1.7%, which is averaged out in the structure that is given."]}, "run_times": {"this_calculation": ["The learned potential PET-OMat, relaxations and nudged elastic bands for an interstitial's hops, then single points of the smaller cell in MACE-MPA-0 (81 atoms, at least 19 paths, minima and saddles relaxed again with 321 atoms): 73 min on 16 vCPUs (Intel Xeon).", "The learned potential PET-OMat, finite-difference Hessian to precondition DFT's steps, 4 runs (81 atoms): 39 to 79 s each on 4 vCPUs, summing to 3.5 min.", "r²SCAN single point, 40 runs (81 atoms, 36 k-points, spin-polarised): 6.8 to 67 min each on 16 vCPUs, summing to 12 h.", "Together these used 207 vCPU-hours."]}}